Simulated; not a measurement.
{"series": "Lone atoms going under Ti(0001)", "what_changes": "the guest", "about": "These values are gathered from the members' own records, and the series may have further members that aren't given here. A pair of members is compared in the methods that have both. The methods disagree on it if two put it in opposite orders, each by more than any stated margin, and it's otherwise too close to tell if one is within that margin. Signs are counted likewise. A percentage is null where the mean size is within the margin. Agreement between methods doesn't show that they're right.", "quantities": [{"quantity": "the shallow state's energy over that on the face, in eV", "methods_and_checks": ["Plane-wave PAW DFT in VASP 6.6.1, with its usual datasets at 450 eV. rev-vdW-DF2 made the structures, from the proposals of the learned potential PET-MAD. RPBE, BEEF-vdW and r²SCAN+rVV10 are single points on those, with all lengths scaled to each one's own lattice. The face is an ideal one, in a small cell with no other defect, and energies are electronic unless they say otherwise. The shallow zone is the first 2 to 3 Å under the face, and the deep one the next as many. The values are for one atom going under, while any others stay on the face. Our check against measurements, mostly quoted ones, had only lone atoms in pure metals, with no halogen and only two on a lattice site. It added the interstitials' zero-point energies. For the deepest H's energy against the enthalpy of solution in the bulk, in 14 cases (H), rev-vdW-DF2 was off by a mean 0.11 eV (24% of their mean size), and by 21% in the changes between them, which met our mark. The first figure is 42% in RPBE, 52% in BEEF-vdW and 23% in r²SCAN+rVV10. For the face's state against the deepest, beside the enthalpy of segregation, in 15 cases (C, S, Si and H), rev-vdW-DF2 was off by a mean 0.29 eV (23% of their mean size), and by 56% in the changes between them, which missed our mark. The first figure is 25% in RPBE, 25% in BEEF-vdW and 30% in r²SCAN+rVV10. Those on a lattice site were off by 0.70 eV (50%) and 0.75 eV (79%), against measurements that we had marked beforehand as weak. For the barriers against measured ones, most of which are of diffusion in the bulk and were set beside the inner hop's, in 15 cases (C, H, N and O), rev-vdW-DF2 was off by a mean 0.24 eV (18% of their mean size), and by 34% in the changes between them, which missed our mark. The first figure is 17% in RPBE, 19% in BEEF-vdW and 19% in r²SCAN+rVV10."], "members": [{"member": "H", "note": "The clean slab is 0.02 eV lower with spin in rev-vdW-DF2, with a moment of 5.1 μB. Every method's energy includes that gain, and the structure wasn't relaxed with it. The shallow state is 0.02 eV lower with spin in rev-vdW-DF2, with a moment of 5.5 μB. Every method's energy includes that gain, and the structure wasn't relaxed with it. The deep state is 0.02 eV lower with spin in rev-vdW-DF2, with a moment of 5.5 μB. Every method's energy includes that gain, and the structure wasn't relaxed with it.", "rev-vdW-DF2": 0.62, "RPBE": 0.66, "BEEF-vdW": 0.7, "r²SCAN+rVV10": 0.64}, {"member": "B", "note": "The clean slab is 0.02 eV lower with spin in rev-vdW-DF2, with a moment of 5.1 μB. Every method's energy includes that gain, and the structure wasn't relaxed with it. The state on the face has one of the film's atoms 1.4 Å off its site, so its energy includes that rearrangement. The shallow state has a whole plane of the film shifted sideways by 0.3 Å, so its energy may depend on the slab's size.", "rev-vdW-DF2": -0.68, "RPBE": -0.69, "BEEF-vdW": -0.7, "r²SCAN+rVV10": -0.66}, {"member": "C", "note": "The clean slab is 0.02 eV lower with spin in rev-vdW-DF2, with a moment of 5.1 μB. Every method's energy includes that gain, and the structure wasn't relaxed with it. The top before the deep state has a whole plane of the film shifted sideways by 0.3 Å, so its energy may depend on the slab's size.", "rev-vdW-DF2": -0.73, "RPBE": -0.73, "BEEF-vdW": -0.69, "r²SCAN+rVV10": -0.74}, {"member": "N", "note": "The clean slab is 0.02 eV lower with spin in rev-vdW-DF2, with a moment of 5.1 μB. Every method's energy includes that gain, and the structure wasn't relaxed with it.", "rev-vdW-DF2": -0.51, "RPBE": -0.47, "BEEF-vdW": -0.42, "r²SCAN+rVV10": -0.52}, {"member": "O", "note": "The clean slab is 0.02 eV lower with spin in rev-vdW-DF2, with a moment of 5.1 μB. Every method's energy includes that gain, and the structure wasn't relaxed with it. The shallow state is 0.02 eV lower with spin in rev-vdW-DF2, with a moment of 6.9 μB. Every method's energy includes that gain, and the structure wasn't relaxed with it. The deep state is 0.02 eV lower with spin in rev-vdW-DF2, with a moment of 5.4 μB. Every method's energy includes that gain, and the structure wasn't relaxed with it. The top before the deep state may be too high, as another route couldn't be settled in DFT. The search hadn't ended after 99 DFT calculations.", "rev-vdW-DF2": 0.71, "RPBE": 1.08, "BEEF-vdW": 1.0, "r²SCAN+rVV10": 0.8}, {"member": "F", "note": "The clean slab is 0.02 eV lower with spin in rev-vdW-DF2, with a moment of 5.1 μB. Every method's energy includes that gain, and the structure wasn't relaxed with it. The shallow state is 0.03 eV lower with spin in rev-vdW-DF2, with a moment of 7.6 μB. Every method's energy includes that gain, and the structure wasn't relaxed with it. The deep state is 0.02 eV lower with spin in rev-vdW-DF2, with a moment of 5.2 μB. Every method's energy includes that gain, and the structure wasn't relaxed with it.", "rev-vdW-DF2": 2.52, "RPBE": 2.77, "BEEF-vdW": 2.68, "r²SCAN+rVV10": 2.55}, {"member": "Si", "note": "The clean slab is 0.02 eV lower with spin in rev-vdW-DF2, with a moment of 5.1 μB. Every method's energy includes that gain, and the structure wasn't relaxed with it. The state on the face isn't the lowest that was found. A structure with one of the film's atoms moved by over 1.5 Å lies 0.48 eV lower, in rev-vdW-DF2 on the structures' mesh, and such structures weren't sought for themselves. The shallow state may be a magnet, as its test with spin gave no usable energy. The deep state isn't the lowest that was found. A structure with one of the film's atoms moved by over 1.5 Å lies 0.20 eV lower, in rev-vdW-DF2 on the structures' mesh, and such structures weren't sought for themselves. The top before the shallow state isn't on PET-MAD's lowest route, which gave none in DFT, so it may be too high. On DFT's path whole planes of the film slid sideways. The top before the shallow state may be too high, as another route couldn't be settled in DFT. The search hadn't ended after 122 DFT calculations. ", "rev-vdW-DF2": 0.26, "RPBE": 0.32, "BEEF-vdW": 0.29, "r²SCAN+rVV10": 0.26}, {"member": "S", "note": "The clean slab is 0.02 eV lower with spin in rev-vdW-DF2, with a moment of 5.1 μB. Every method's energy includes that gain, and the structure wasn't relaxed with it. The deep state is 0.02 eV lower with spin in rev-vdW-DF2, with a moment of 6.4 μB. Every method's energy includes that gain, and the structure wasn't relaxed with it. The top before the shallow state has a whole plane of the film shifted sideways by 0.3 Å, so its energy may depend on the slab's size. The top before the shallow state is mainly a motion of other atoms than the one that goes in, so its prefactors are rough.", "rev-vdW-DF2": 1.3, "RPBE": 1.61, "BEEF-vdW": 1.58, "r²SCAN+rVV10": 1.39}, {"member": "Cl", "note": "The clean slab is 0.02 eV lower with spin in rev-vdW-DF2, with a moment of 5.1 μB. Every method's energy includes that gain, and the structure wasn't relaxed with it. The top before the deep state has a whole plane of the film shifted sideways by 0.4 Å, so its energy may depend on the slab's size.", "rev-vdW-DF2": 3.08, "RPBE": 3.43, "BEEF-vdW": 3.39, "r²SCAN+rVV10": 3.2}], "agreement": {"margin": 0.05, "all methods": {"on_each_member's_sign": {"agree": 9, "disagree": 0}, "on_each_pair's_order": {"agree": 35, "disagree": 0, "too_close_to_tell": 1}}, "RPBE against rev-vdW-DF2": {"on_each_member's_sign": {"agree": 9, "disagree": 0}, "on_each_pair's_order": {"agree": 35, "disagree": 0, "too_close_to_tell": 1}, "mean_difference": 0.157, "mean_absolute_difference_as_percent_of_the_mean_size": 13.7, "mean_absolute_difference_in_changes_between_members_as_percent_of_their_mean_size": 11.5}, "BEEF-vdW against rev-vdW-DF2": {"on_each_member's_sign": {"agree": 9, "disagree": 0}, "on_each_pair's_order": {"agree": 35, "disagree": 0, "too_close_to_tell": 1}, "mean_difference": 0.14, "mean_absolute_difference_as_percent_of_the_mean_size": 12.5, "mean_absolute_difference_in_changes_between_members_as_percent_of_their_mean_size": 9.2}, "r²SCAN+rVV10 against rev-vdW-DF2": {"on_each_member's_sign": {"agree": 9, "disagree": 0}, "on_each_pair's_order": {"agree": 35, "disagree": 0, "too_close_to_tell": 1}, "mean_difference": 0.0389, "mean_absolute_difference_as_percent_of_the_mean_size": 3.7, "mean_absolute_difference_in_changes_between_members_as_percent_of_their_mean_size": 3.5}}}, {"quantity": "the deep state's energy over that on the face, in eV", "methods_and_checks": ["Plane-wave PAW DFT in VASP 6.6.1, with its usual datasets at 450 eV. rev-vdW-DF2 made the structures, from the proposals of the learned potential PET-MAD. RPBE, BEEF-vdW and r²SCAN+rVV10 are single points on those, with all lengths scaled to each one's own lattice. The face is an ideal one, in a small cell with no other defect, and energies are electronic unless they say otherwise. The shallow zone is the first 2 to 3 Å under the face, and the deep one the next as many. The values are for one atom going under, while any others stay on the face. Our check against measurements, mostly quoted ones, had only lone atoms in pure metals, with no halogen and only two on a lattice site. It added the interstitials' zero-point energies. For the deepest H's energy against the enthalpy of solution in the bulk, in 14 cases (H), rev-vdW-DF2 was off by a mean 0.11 eV (24% of their mean size), and by 21% in the changes between them, which met our mark. The first figure is 42% in RPBE, 52% in BEEF-vdW and 23% in r²SCAN+rVV10. For the face's state against the deepest, beside the enthalpy of segregation, in 15 cases (C, S, Si and H), rev-vdW-DF2 was off by a mean 0.29 eV (23% of their mean size), and by 56% in the changes between them, which missed our mark. The first figure is 25% in RPBE, 25% in BEEF-vdW and 30% in r²SCAN+rVV10. Those on a lattice site were off by 0.70 eV (50%) and 0.75 eV (79%), against measurements that we had marked beforehand as weak. For the barriers against measured ones, most of which are of diffusion in the bulk and were set beside the inner hop's, in 15 cases (C, H, N and O), rev-vdW-DF2 was off by a mean 0.24 eV (18% of their mean size), and by 34% in the changes between them, which missed our mark. The first figure is 17% in RPBE, 19% in BEEF-vdW and 19% in r²SCAN+rVV10."], "members": [{"member": "H", "note": "The clean slab is 0.02 eV lower with spin in rev-vdW-DF2, with a moment of 5.1 μB. Every method's energy includes that gain, and the structure wasn't relaxed with it. The shallow state is 0.02 eV lower with spin in rev-vdW-DF2, with a moment of 5.5 μB. Every method's energy includes that gain, and the structure wasn't relaxed with it. The deep state is 0.02 eV lower with spin in rev-vdW-DF2, with a moment of 5.5 μB. Every method's energy includes that gain, and the structure wasn't relaxed with it.", "rev-vdW-DF2": 0.56, "RPBE": 0.64, "BEEF-vdW": 0.65, "r²SCAN+rVV10": 0.64}, {"member": "B", "note": "The clean slab is 0.02 eV lower with spin in rev-vdW-DF2, with a moment of 5.1 μB. Every method's energy includes that gain, and the structure wasn't relaxed with it. The state on the face has one of the film's atoms 1.4 Å off its site, so its energy includes that rearrangement. The shallow state has a whole plane of the film shifted sideways by 0.3 Å, so its energy may depend on the slab's size.", "rev-vdW-DF2": -0.58, "RPBE": -0.72, "BEEF-vdW": -0.63, "r²SCAN+rVV10": -0.62}, {"member": "C", "note": "The clean slab is 0.02 eV lower with spin in rev-vdW-DF2, with a moment of 5.1 μB. Every method's energy includes that gain, and the structure wasn't relaxed with it. The top before the deep state has a whole plane of the film shifted sideways by 0.3 Å, so its energy may depend on the slab's size.", "rev-vdW-DF2": -1.14, "RPBE": -1.13, "BEEF-vdW": -1.07, "r²SCAN+rVV10": -1.16}, {"member": "N", "note": "The clean slab is 0.02 eV lower with spin in rev-vdW-DF2, with a moment of 5.1 μB. Every method's energy includes that gain, and the structure wasn't relaxed with it.", "rev-vdW-DF2": -1.03, "RPBE": -0.98, "BEEF-vdW": -0.93, "r²SCAN+rVV10": -1.07}, {"member": "O", "note": "The clean slab is 0.02 eV lower with spin in rev-vdW-DF2, with a moment of 5.1 μB. Every method's energy includes that gain, and the structure wasn't relaxed with it. The shallow state is 0.02 eV lower with spin in rev-vdW-DF2, with a moment of 6.9 μB. Every method's energy includes that gain, and the structure wasn't relaxed with it. The deep state is 0.02 eV lower with spin in rev-vdW-DF2, with a moment of 5.4 μB. Every method's energy includes that gain, and the structure wasn't relaxed with it. The top before the deep state may be too high, as another route couldn't be settled in DFT. The search hadn't ended after 99 DFT calculations.", "rev-vdW-DF2": 0.04, "RPBE": 0.41, "BEEF-vdW": 0.32, "r²SCAN+rVV10": 0.09}, {"member": "F", "note": "The clean slab is 0.02 eV lower with spin in rev-vdW-DF2, with a moment of 5.1 μB. Every method's energy includes that gain, and the structure wasn't relaxed with it. The shallow state is 0.03 eV lower with spin in rev-vdW-DF2, with a moment of 7.6 μB. Every method's energy includes that gain, and the structure wasn't relaxed with it. The deep state is 0.02 eV lower with spin in rev-vdW-DF2, with a moment of 5.2 μB. Every method's energy includes that gain, and the structure wasn't relaxed with it.", "rev-vdW-DF2": 1.69, "RPBE": 1.95, "BEEF-vdW": 1.88, "r²SCAN+rVV10": 1.73}, {"member": "Si", "note": "The clean slab is 0.02 eV lower with spin in rev-vdW-DF2, with a moment of 5.1 μB. Every method's energy includes that gain, and the structure wasn't relaxed with it. The state on the face isn't the lowest that was found. A structure with one of the film's atoms moved by over 1.5 Å lies 0.48 eV lower, in rev-vdW-DF2 on the structures' mesh, and such structures weren't sought for themselves. The shallow state may be a magnet, as its test with spin gave no usable energy. The deep state isn't the lowest that was found. A structure with one of the film's atoms moved by over 1.5 Å lies 0.20 eV lower, in rev-vdW-DF2 on the structures' mesh, and such structures weren't sought for themselves. The top before the shallow state isn't on PET-MAD's lowest route, which gave none in DFT, so it may be too high. On DFT's path whole planes of the film slid sideways. The top before the shallow state may be too high, as another route couldn't be settled in DFT. The search hadn't ended after 122 DFT calculations. ", "rev-vdW-DF2": 0.61, "RPBE": 0.76, "BEEF-vdW": 0.71, "r²SCAN+rVV10": 0.8}, {"member": "P", "note": "The clean slab is 0.02 eV lower with spin in rev-vdW-DF2, with a moment of 5.1 μB. Every method's energy includes that gain, and the structure wasn't relaxed with it. The deep state has a whole plane of the film shifted sideways by 0.3 Å, so its energy may depend on the slab's size.", "rev-vdW-DF2": 0.53, "RPBE": 0.76, "BEEF-vdW": 0.72, "r²SCAN+rVV10": 0.71}, {"member": "S", "note": "The clean slab is 0.02 eV lower with spin in rev-vdW-DF2, with a moment of 5.1 μB. Every method's energy includes that gain, and the structure wasn't relaxed with it. The deep state is 0.02 eV lower with spin in rev-vdW-DF2, with a moment of 6.4 μB. Every method's energy includes that gain, and the structure wasn't relaxed with it. The top before the shallow state has a whole plane of the film shifted sideways by 0.3 Å, so its energy may depend on the slab's size. The top before the shallow state is mainly a motion of other atoms than the one that goes in, so its prefactors are rough.", "rev-vdW-DF2": 1.1, "RPBE": 1.3, "BEEF-vdW": 1.35, "r²SCAN+rVV10": 1.24}, {"member": "Cl", "note": "The clean slab is 0.02 eV lower with spin in rev-vdW-DF2, with a moment of 5.1 μB. Every method's energy includes that gain, and the structure wasn't relaxed with it. The top before the deep state has a whole plane of the film shifted sideways by 0.4 Å, so its energy may depend on the slab's size.", "rev-vdW-DF2": 2.63, "RPBE": 2.99, "BEEF-vdW": 3.01, "r²SCAN+rVV10": 2.86}], "agreement": {"margin": 0.05, "all methods": {"on_each_member's_sign": {"agree": 9, "disagree": 0, "too_close_to_tell": 1}, "on_each_pair's_order": {"agree": 42, "disagree": 0, "too_close_to_tell": 3}}, "RPBE against rev-vdW-DF2": {"on_each_member's_sign": {"agree": 9, "disagree": 0, "too_close_to_tell": 1}, "on_each_pair's_order": {"agree": 42, "disagree": 0, "too_close_to_tell": 3}, "mean_difference": 0.157, "mean_absolute_difference_as_percent_of_the_mean_size": 18.7, "mean_absolute_difference_in_changes_between_members_as_percent_of_their_mean_size": 13.6}, "BEEF-vdW against rev-vdW-DF2": {"on_each_member's_sign": {"agree": 9, "disagree": 0, "too_close_to_tell": 1}, "on_each_pair's_order": {"agree": 42, "disagree": 0, "too_close_to_tell": 3}, "mean_difference": 0.16, "mean_absolute_difference_as_percent_of_the_mean_size": 17.2, "mean_absolute_difference_in_changes_between_members_as_percent_of_their_mean_size": 10.3}, "r²SCAN+rVV10 against rev-vdW-DF2": {"on_each_member's_sign": {"agree": 9, "disagree": 0, "too_close_to_tell": 1}, "on_each_pair's_order": {"agree": 43, "disagree": 0, "too_close_to_tell": 2}, "mean_difference": 0.081, "mean_absolute_difference_as_percent_of_the_mean_size": 10.2, "mean_absolute_difference_in_changes_between_members_as_percent_of_their_mean_size": 8.5}}}, {"quantity": "the barrier from the face to the shallow state, in eV", "methods_and_checks": ["Plane-wave PAW DFT in VASP 6.6.1, with its usual datasets at 450 eV. rev-vdW-DF2 made the structures, from the proposals of the learned potential PET-MAD. RPBE, BEEF-vdW and r²SCAN+rVV10 are single points on those, with all lengths scaled to each one's own lattice. The face is an ideal one, in a small cell with no other defect, and energies are electronic unless they say otherwise. The shallow zone is the first 2 to 3 Å under the face, and the deep one the next as many. The values are for one atom going under, while any others stay on the face. Our check against measurements, mostly quoted ones, had only lone atoms in pure metals, with no halogen and only two on a lattice site. It added the interstitials' zero-point energies. For the deepest H's energy against the enthalpy of solution in the bulk, in 14 cases (H), rev-vdW-DF2 was off by a mean 0.11 eV (24% of their mean size), and by 21% in the changes between them, which met our mark. The first figure is 42% in RPBE, 52% in BEEF-vdW and 23% in r²SCAN+rVV10. For the face's state against the deepest, beside the enthalpy of segregation, in 15 cases (C, S, Si and H), rev-vdW-DF2 was off by a mean 0.29 eV (23% of their mean size), and by 56% in the changes between them, which missed our mark. The first figure is 25% in RPBE, 25% in BEEF-vdW and 30% in r²SCAN+rVV10. Those on a lattice site were off by 0.70 eV (50%) and 0.75 eV (79%), against measurements that we had marked beforehand as weak. For the barriers against measured ones, most of which are of diffusion in the bulk and were set beside the inner hop's, in 15 cases (C, H, N and O), rev-vdW-DF2 was off by a mean 0.24 eV (18% of their mean size), and by 34% in the changes between them, which missed our mark. The first figure is 17% in RPBE, 19% in BEEF-vdW and 19% in r²SCAN+rVV10."], "members": [{"member": "H", "note": "The clean slab is 0.02 eV lower with spin in rev-vdW-DF2, with a moment of 5.1 μB. Every method's energy includes that gain, and the structure wasn't relaxed with it. The shallow state is 0.02 eV lower with spin in rev-vdW-DF2, with a moment of 5.5 μB. Every method's energy includes that gain, and the structure wasn't relaxed with it. The deep state is 0.02 eV lower with spin in rev-vdW-DF2, with a moment of 5.5 μB. Every method's energy includes that gain, and the structure wasn't relaxed with it.", "rev-vdW-DF2": 0.98, "RPBE": 1.02, "BEEF-vdW": 1.05, "r²SCAN+rVV10": 1.03}, {"member": "B", "note": "The clean slab is 0.02 eV lower with spin in rev-vdW-DF2, with a moment of 5.1 μB. Every method's energy includes that gain, and the structure wasn't relaxed with it. The state on the face has one of the film's atoms 1.4 Å off its site, so its energy includes that rearrangement. The shallow state has a whole plane of the film shifted sideways by 0.3 Å, so its energy may depend on the slab's size.", "rev-vdW-DF2": 0.02, "RPBE": 0.02, "BEEF-vdW": 0.02, "r²SCAN+rVV10": 0.02}, {"member": "C", "note": "The clean slab is 0.02 eV lower with spin in rev-vdW-DF2, with a moment of 5.1 μB. Every method's energy includes that gain, and the structure wasn't relaxed with it. The top before the deep state has a whole plane of the film shifted sideways by 0.3 Å, so its energy may depend on the slab's size.", "rev-vdW-DF2": 0.14, "RPBE": 0.21, "BEEF-vdW": 0.18, "r²SCAN+rVV10": 0.18}, {"member": "N", "note": "The clean slab is 0.02 eV lower with spin in rev-vdW-DF2, with a moment of 5.1 μB. Every method's energy includes that gain, and the structure wasn't relaxed with it.", "rev-vdW-DF2": 0.61, "RPBE": 0.71, "BEEF-vdW": 0.66, "r²SCAN+rVV10": 0.67}, {"member": "O", "note": "The clean slab is 0.02 eV lower with spin in rev-vdW-DF2, with a moment of 5.1 μB. Every method's energy includes that gain, and the structure wasn't relaxed with it. The shallow state is 0.02 eV lower with spin in rev-vdW-DF2, with a moment of 6.9 μB. Every method's energy includes that gain, and the structure wasn't relaxed with it. The deep state is 0.02 eV lower with spin in rev-vdW-DF2, with a moment of 5.4 μB. Every method's energy includes that gain, and the structure wasn't relaxed with it. The top before the deep state may be too high, as another route couldn't be settled in DFT. The search hadn't ended after 99 DFT calculations.", "rev-vdW-DF2": 1.62, "RPBE": 1.85, "BEEF-vdW": 1.76, "r²SCAN+rVV10": 1.73}, {"member": "F", "note": "The clean slab is 0.02 eV lower with spin in rev-vdW-DF2, with a moment of 5.1 μB. Every method's energy includes that gain, and the structure wasn't relaxed with it. The shallow state is 0.03 eV lower with spin in rev-vdW-DF2, with a moment of 7.6 μB. Every method's energy includes that gain, and the structure wasn't relaxed with it. The deep state is 0.02 eV lower with spin in rev-vdW-DF2, with a moment of 5.2 μB. Every method's energy includes that gain, and the structure wasn't relaxed with it.", "rev-vdW-DF2": 2.71, "RPBE": 2.9, "BEEF-vdW": 2.82, "r²SCAN+rVV10": 2.79}, {"member": "S", "note": "The clean slab is 0.02 eV lower with spin in rev-vdW-DF2, with a moment of 5.1 μB. Every method's energy includes that gain, and the structure wasn't relaxed with it. The deep state is 0.02 eV lower with spin in rev-vdW-DF2, with a moment of 6.4 μB. Every method's energy includes that gain, and the structure wasn't relaxed with it. The top before the shallow state has a whole plane of the film shifted sideways by 0.3 Å, so its energy may depend on the slab's size. The top before the shallow state is mainly a motion of other atoms than the one that goes in, so its prefactors are rough.", "rev-vdW-DF2": 1.55, "RPBE": 1.8, "BEEF-vdW": 1.76, "r²SCAN+rVV10": 1.63}, {"member": "Cl", "note": "The clean slab is 0.02 eV lower with spin in rev-vdW-DF2, with a moment of 5.1 μB. Every method's energy includes that gain, and the structure wasn't relaxed with it. The top before the deep state has a whole plane of the film shifted sideways by 0.4 Å, so its energy may depend on the slab's size.", "rev-vdW-DF2": 3.21, "RPBE": 3.53, "BEEF-vdW": 3.48, "r²SCAN+rVV10": 3.38}], "agreement": {"margin": 0.05, "all methods": {"on_each_member's_sign": {"agree": 7, "disagree": 0, "too_close_to_tell": 1}, "on_each_pair's_order": {"agree": 27, "disagree": 0, "too_close_to_tell": 1}}, "RPBE against rev-vdW-DF2": {"on_each_member's_sign": {"agree": 7, "disagree": 0, "too_close_to_tell": 1}, "on_each_pair's_order": {"agree": 27, "disagree": 0, "too_close_to_tell": 1}, "mean_difference": 0.15, "mean_absolute_difference_as_percent_of_the_mean_size": 11.1, "mean_absolute_difference_in_changes_between_members_as_percent_of_their_mean_size": 10.0}, "BEEF-vdW against rev-vdW-DF2": {"on_each_member's_sign": {"agree": 7, "disagree": 0, "too_close_to_tell": 1}, "on_each_pair's_order": {"agree": 27, "disagree": 0, "too_close_to_tell": 1}, "mean_difference": 0.111, "mean_absolute_difference_as_percent_of_the_mean_size": 8.2, "mean_absolute_difference_in_changes_between_members_as_percent_of_their_mean_size": 7.9}, "r²SCAN+rVV10 against rev-vdW-DF2": {"on_each_member's_sign": {"agree": 7, "disagree": 0, "too_close_to_tell": 1}, "on_each_pair's_order": {"agree": 28, "disagree": 0}, "mean_difference": 0.0737, "mean_absolute_difference_as_percent_of_the_mean_size": 5.4, "mean_absolute_difference_in_changes_between_members_as_percent_of_their_mean_size": 4.3}}}, {"quantity": "the barrier from the shallow state to the deep state, in eV", "methods_and_checks": ["Plane-wave PAW DFT in VASP 6.6.1, with its usual datasets at 450 eV. rev-vdW-DF2 made the structures, from the proposals of the learned potential PET-MAD. RPBE, BEEF-vdW and r²SCAN+rVV10 are single points on those, with all lengths scaled to each one's own lattice. The face is an ideal one, in a small cell with no other defect, and energies are electronic unless they say otherwise. The shallow zone is the first 2 to 3 Å under the face, and the deep one the next as many. The values are for one atom going under, while any others stay on the face. Our check against measurements, mostly quoted ones, had only lone atoms in pure metals, with no halogen and only two on a lattice site. It added the interstitials' zero-point energies. For the deepest H's energy against the enthalpy of solution in the bulk, in 14 cases (H), rev-vdW-DF2 was off by a mean 0.11 eV (24% of their mean size), and by 21% in the changes between them, which met our mark. The first figure is 42% in RPBE, 52% in BEEF-vdW and 23% in r²SCAN+rVV10. For the face's state against the deepest, beside the enthalpy of segregation, in 15 cases (C, S, Si and H), rev-vdW-DF2 was off by a mean 0.29 eV (23% of their mean size), and by 56% in the changes between them, which missed our mark. The first figure is 25% in RPBE, 25% in BEEF-vdW and 30% in r²SCAN+rVV10. Those on a lattice site were off by 0.70 eV (50%) and 0.75 eV (79%), against measurements that we had marked beforehand as weak. For the barriers against measured ones, most of which are of diffusion in the bulk and were set beside the inner hop's, in 15 cases (C, H, N and O), rev-vdW-DF2 was off by a mean 0.24 eV (18% of their mean size), and by 34% in the changes between them, which missed our mark. The first figure is 17% in RPBE, 19% in BEEF-vdW and 19% in r²SCAN+rVV10."], "members": [{"member": "H", "note": "The clean slab is 0.02 eV lower with spin in rev-vdW-DF2, with a moment of 5.1 μB. Every method's energy includes that gain, and the structure wasn't relaxed with it. The shallow state is 0.02 eV lower with spin in rev-vdW-DF2, with a moment of 5.5 μB. Every method's energy includes that gain, and the structure wasn't relaxed with it. The deep state is 0.02 eV lower with spin in rev-vdW-DF2, with a moment of 5.5 μB. Every method's energy includes that gain, and the structure wasn't relaxed with it.", "rev-vdW-DF2": 0.44, "RPBE": 0.48, "BEEF-vdW": 0.46, "r²SCAN+rVV10": 0.54}, {"member": "B", "note": "The clean slab is 0.02 eV lower with spin in rev-vdW-DF2, with a moment of 5.1 μB. Every method's energy includes that gain, and the structure wasn't relaxed with it. The state on the face has one of the film's atoms 1.4 Å off its site, so its energy includes that rearrangement. The shallow state has a whole plane of the film shifted sideways by 0.3 Å, so its energy may depend on the slab's size.", "rev-vdW-DF2": 1.16, "RPBE": 1.23, "BEEF-vdW": 1.21, "r²SCAN+rVV10": 1.29}, {"member": "C", "note": "The clean slab is 0.02 eV lower with spin in rev-vdW-DF2, with a moment of 5.1 μB. Every method's energy includes that gain, and the structure wasn't relaxed with it. The top before the deep state has a whole plane of the film shifted sideways by 0.3 Å, so its energy may depend on the slab's size.", "rev-vdW-DF2": 1.2, "RPBE": 1.43, "BEEF-vdW": 1.31, "r²SCAN+rVV10": 1.45}, {"member": "N", "note": "The clean slab is 0.02 eV lower with spin in rev-vdW-DF2, with a moment of 5.1 μB. Every method's energy includes that gain, and the structure wasn't relaxed with it.", "rev-vdW-DF2": 1.59, "RPBE": 1.75, "BEEF-vdW": 1.63, "r²SCAN+rVV10": 1.82}, {"member": "O", "note": "The clean slab is 0.02 eV lower with spin in rev-vdW-DF2, with a moment of 5.1 μB. Every method's energy includes that gain, and the structure wasn't relaxed with it. The shallow state is 0.02 eV lower with spin in rev-vdW-DF2, with a moment of 6.9 μB. Every method's energy includes that gain, and the structure wasn't relaxed with it. The deep state is 0.02 eV lower with spin in rev-vdW-DF2, with a moment of 5.4 μB. Every method's energy includes that gain, and the structure wasn't relaxed with it. The top before the deep state may be too high, as another route couldn't be settled in DFT. The search hadn't ended after 99 DFT calculations.", "rev-vdW-DF2": 1.47, "RPBE": 1.46, "BEEF-vdW": 1.41, "r²SCAN+rVV10": 1.61}, {"member": "S", "note": "The clean slab is 0.02 eV lower with spin in rev-vdW-DF2, with a moment of 5.1 μB. Every method's energy includes that gain, and the structure wasn't relaxed with it. The deep state is 0.02 eV lower with spin in rev-vdW-DF2, with a moment of 6.4 μB. Every method's energy includes that gain, and the structure wasn't relaxed with it. The top before the shallow state has a whole plane of the film shifted sideways by 0.3 Å, so its energy may depend on the slab's size. The top before the shallow state is mainly a motion of other atoms than the one that goes in, so its prefactors are rough.", "rev-vdW-DF2": 1.34, "RPBE": 1.37, "BEEF-vdW": 1.35, "r²SCAN+rVV10": 1.59}], "agreement": {"margin": 0.05, "all methods": {"on_each_member's_sign": {"agree": 6, "disagree": 0}, "on_each_pair's_order": {"agree": 11, "disagree": 1, "too_close_to_tell": 3}}, "RPBE against rev-vdW-DF2": {"on_each_member's_sign": {"agree": 6, "disagree": 0}, "on_each_pair's_order": {"agree": 12, "disagree": 1, "too_close_to_tell": 2}, "mean_difference": 0.0867, "mean_absolute_difference_as_percent_of_the_mean_size": 7.5, "mean_absolute_difference_in_changes_between_members_as_percent_of_their_mean_size": 23.8}, "BEEF-vdW against rev-vdW-DF2": {"on_each_member's_sign": {"agree": 6, "disagree": 0}, "on_each_pair's_order": {"agree": 13, "disagree": 0, "too_close_to_tell": 2}, "mean_difference": 0.0283, "mean_absolute_difference_as_percent_of_the_mean_size": 4.0, "mean_absolute_difference_in_changes_between_members_as_percent_of_their_mean_size": 14.5}, "r²SCAN+rVV10 against rev-vdW-DF2": {"on_each_member's_sign": {"agree": 6, "disagree": 0}, "on_each_pair's_order": {"agree": 13, "disagree": 0, "too_close_to_tell": 2}, "mean_difference": 0.183, "mean_absolute_difference_as_percent_of_the_mean_size": 15.3, "mean_absolute_difference_in_changes_between_members_as_percent_of_their_mean_size": 17.6}}}]}